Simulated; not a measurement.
{"formula": "FeRhSe4", "space_group": "P2_1/c", "property": "band gap", "method": {"name": "HSE06, without phonons or spin–orbit coupling", "program": "dft", "known_error": "In our tests HSE06 left no gap in two magnets that are measured to have one of about 1 eV or more."}, "notes": ["The calculation keeps the crystal's symmetry, so it could miss a gap that needs orbitals or charges to order, or atoms to pair.", "The remaining notes are on the crystal's structure and ground state.", "Without a U, r²SCAN can turn an insulating sulfide or selenide with moments into a metal, as r²SCAN did GaV₄S₈ in our tests, though most such metals had no gap in HSE06 either.", "r²SCAN can give a metal moments that are too large, or that the real one lacks, and can choose the wrong order."], "values": {"band_gap_eV": 0.0}, "structure": {"cell": {"a": 6.081, "b": 6.011, "c": 6.043, "beta": 89.41}, "sites": [["Fe", "2a", 0, 0, 0], ["Rh", "2d", 0.5, 0, 0.5], ["Se", "4e", 0.1196, 0.1191, 0.6186], ["Se", "4e", 0.3783, 0.6197, 0.6218]], "relaxed_in": "r²SCAN", "starting_structure": "a calculated one, made by putting other elements into a structure from the Materials Project or the Crystallography Open Database and relaxing it with the learned potential PET-OMat"}, "ground_state": {"method": "r²SCAN", "program": "dft", "energy_above_hull_meV_per_atom": 66, "band_gap_eV": 0.0, "magnetic_order": "antiferromagnetic"}, "notes_on_the_results": {"notes": ["The valence and conduction bands overlap, by at least 0.42 eV."]}, "run_times": {"this_property": ["HSE06 single point with band energies, 2 runs (12 atoms, 90 k-points, bands at 11 k-points, spin-polarised): 3.1 to 3.7 min each on 16 vCPUs (AMD EPYC).", "PBEsol+U single point, 2 runs (12 atoms, 16 k-points, spin-polarised): 10 to 15 s each on 4 vCPUs (AMD EPYC).", "PBEsol+U search for the lowest filling of the orbitals (12 atoms, 16 k-points, spin-polarised, light settings): 81 s on 4 vCPUs (AMD EPYC).", "Together these used 1.9 vCPU-hours."]}}